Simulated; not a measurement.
{"formula": "Ca2MgSb2", "space_group": "Cmc2_1", "property": "effective masses", "method": {"name": "r²SCAN+rVV10 without spin–orbit coupling or phonons, as the bare bands' conductivity masses, averaged over each edge's carriers at 300 K", "program": "The DFT code and BoltzTraP2 26.3.1", "known_error": "In our tests against HSE06 with spin–orbit coupling, r²SCAN's mean masses were 8% off for the electrons of 12 semiconductors and 13% off for the holes of nine, which were mostly too light."}, "notes": ["A carrier's mass is the harmonic mean over directions.", "The distance to the next band is the least at one k-point, among the states within 0.1 eV of the edge.", "Spin–orbit coupling on its heavy atoms can change the masses markedly.", "Coordinates of k are in the reciprocal axes of the conventional cell.", "The remaining notes are on the crystal's structure and ground state.", "Without spin–orbit coupling, a narrow gap in r²SCAN+rVV10 of a compound of Sb, Te, Hg or Tl can be too wide as well as too narrow.", "With spin–orbit coupling a gap in r²SCAN+rVV10 is usually too narrow, so it needn't be nearer the real one than the gap without."], "structure": {"cell": {"a": 4.631, "b": 17.309, "c": 7.39}, "sites": [["Ca", "4a", 0, 0.0254, 0], ["Ca", "4a", 0, 0.1987, 0.3209], ["Mg", "4a", 0, 0.4013, 0.1663], ["Sb", "4a", 0, 0.177, 0.767], ["Sb", "4a", 0, 0.4349, 0.7834]], "relaxed_in": "r²SCAN+rVV10", "starting_structure": "a calculated one from the Open Quantum Materials Database"}, "values": {"electron_mass_mₑ": 0.32, "electron_masses_by_direction_mₑ": {"along a": 0.14, "along c": 0.81, "along b": 0.89}, "electron_density_of_states_mass_mₑ": 0.46, "effective_density_of_conduction_states_at_300_K_per_cm3": 7.8e+18, "conduction_bottom_at": "zone-boundary point k = (0, 1, 0)", "distance_to_the_next_conduction_band_eV": 1.25, "hole_mass_mₑ": 0.4, "hole_masses_by_direction_mₑ": {"along c": 0.19, "along b": 0.81, "along a": 0.99}, "hole_density_of_states_mass_mₑ": 0.54, "effective_density_of_valence_states_at_300_K_per_cm3": 9.8e+18, "valence_top_at": "Γ", "distance_to_the_next_valence_band_eV": 0.1}, "ground_state": {"method": "r²SCAN+rVV10", "program": "dft", "energy_above_hull_meV_per_atom": 0, "magnetic_order": "none"}, "run_times": {"this_property": ["r²SCAN+rVV10 single point with band energies, 6 runs (10 atoms, 120 k-points): from 10 s (bands at 42 k-points) to 23 s (bands at 320 k-points) on 16 vCPUs (AMD EPYC), summing to 1.9 min.", "BoltzTraP2, band interpolation and Boltzmann transport (10 atoms, 4 bands, 575 irreducible k-points): 22 s on 4 vCPUs (AMD EPYC).", "Together these used 32 vCPU-minutes."]}}